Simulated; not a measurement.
{"formula": "Ba2V3HP6O22", "space_group": "P-1", "property": "band gap and magnetic moments under pressure", "method": {"name": "r²SCAN+U (U = 1 eV on V), from cells of slightly less and more volume with the shape and atoms relaxed, at 0 K", "program": "dft", "known_error": "In our tests of r²SCAN on nine mostly stiff crystals without moments, the gap's dE/d ln V was on average 1.0 eV from the measured one and its dE/dP 7 meV per GPa, though a soft crystal's error per GPa can be many times that, and those tests say nothing of a magnet's slopes."}, "notes": ["The remaining notes are on the crystal's structure and ground state.", "In our tests on oxides, the gap in r²SCAN with a U missed measured ones by 0.5 eV on average, and was about as often too wide as too narrow.", "r²SCAN+U can choose the wrong magnetic order, or give one to a crystal that really has none."], "caution": "Some of these results are doubtful; see the notes after them.", "structure": {"cell": {"a": 4.846, "b": 7.946, "c": 11.333, "alpha": 88.58, "beta": 89.42, "gamma": 87.16}, "sites": [["Ba", "2i", 0.2688, 0.9942, 0.3229], ["V", "1a", 0, 0, 0], ["V", "2i", 0.2815, 0.5051, 0.297], ["H", "1h", 0.5, 0.5, 0.5], ["P", "2i", 0.1813, 0.7052, 0.5507], ["P", "2i", 0.234, 0.3031, 0.8424], ["P", "2i", 0.4747, 0.2427, 0.0746], ["O", "2i", 0.0134, 0.436, 0.8102], ["O", "2i", 0.0799, 0.3194, 0.3743], ["O", "2i", 0.1349, 0.1235, 0.8465], ["O", "2i", 0.1313, 0.6811, 0.4188], ["O", "2i", 0.2319, 0.7981, 0.9652], ["O", "2i", 0.2718, 0.8838, 0.5702], ["O", "2i", 0.3067, 0.0845, 0.0922], ["O", "2i", 0.3247, 0.3532, 0.9718], ["O", "2i", 0.4095, 0.5659, 0.5863], ["O", "2i", 0.4628, 0.3403, 0.1862], ["O", "2i", 0.4901, 0.307, 0.7619]], "relaxed_in": "r²SCAN+U (U = 1 eV on V)", "starting_structure": "a calculated one from the Materials Project"}, "values": {"gap_slope_with_pressure_meV_per_GPa": 10.0, "gap_slope_with_log_volume_eV": -0.71, "least_direct_gap_slope_with_log_volume_eV": -0.56, "log_moment_slope_with_log_volume": 0.06, "hydrostatic_bulk_modulus_GPa": 71.2}, "ground_state": {"method": "r²SCAN+U", "program": "dft", "energy_above_hull_meV_per_atom": 0, "band_gap_eV": 1.51, "magnetic_order": "ferromagnetic", "kind_of_order_is_decided_in_this_method": false}, "notes_on_the_results": {"notes": ["With 2% less and more volume (steps of 0.02 in ln V), and the shape and atoms relaxed, in the same magnetic order, the pressure changes by +1.46 and −1.38 GPa, which is a bulk modulus of 71.2 GPa. Each 1% of volume changes a by 0.34%, b by 0.49% and c by 0.18%, and the angles too.", "The r²SCAN+U gap changes by +17 meV when squeezed and by −11 meV when stretched, so dE/d ln V is −0.71 eV and dE/dP is 10.0 meV per GPa.", "The least direct gap changes by +13 meV when squeezed and by −9 meV when stretched, so its dE/d ln V is −0.56 eV and its dE/dP is 7.8 meV per GPa.", "The integral of the spin density's size, which is 0.19 μB per atom, changes by −0.11% when squeezed and by +0.11% when stretched, so d ln m/d ln V is 0.06. The net moment doesn't change.", "A slope of under 1 eV in the volume is within the method's error, so even its sign is unsure.", "The remaining notes are on the crystal's structure and ground state.", "The magnetic order is undecided, since the lowest states are too close to rank with confidence."]}, "run_times": {"this_property": ["r²SCAN+U relaxation in a fixed cell, 9 runs (34 atoms, 96 k-points, spin-polarised): from 2.3 min (4 steps) to 4.2 min (8 steps) on 16 vCPUs (AMD EPYC), summing to 27 min.", "r²SCAN+U single point with band energies, 3 runs (34 atoms, 96 k-points, spin-polarised): from 55 s (bands at 40 k-points) to 64 s (bands at 41 k-points) on 16 vCPUs (AMD EPYC), summing to 3.0 min.", "Together these used 8.1 vCPU-hours."]}}